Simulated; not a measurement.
{"formula": "K2ZrGe2O7", "space_group": "C2/c", "property": "band gap under pressure", "method": {"name": "r²SCAN, from cells of slightly less and more volume with the shape and atoms relaxed, at 0 K", "program": "dft", "known_error": "In our tests of r²SCAN on nine mostly stiff crystals without moments, the gap's dE/d ln V was on average 1.0 eV from the measured one and its dE/dP 7 meV per GPa, though a soft crystal's error per GPa can be many times that."}, "notes": ["The remaining notes are on the crystal's structure and ground state.", "The gap in r²SCAN is typically 20 to 30% too narrow, by our tests."], "values": {"gap_slope_with_pressure_meV_per_GPa": 41.3, "gap_slope_with_log_volume_eV": -2.61, "least_direct_gap_slope_with_log_volume_eV": -3.59, "hydrostatic_bulk_modulus_GPa": 63.1}, "structure": {"cell": {"a": 9.992, "b": 5.56, "c": 12.964, "beta": 105.21}, "sites": [["K", "8f", 0.1502, 0.2088, 0.6795], ["Zr", "4c", 0.25, 0.25, 0], ["Ge", "8f", 0.0363, 0.2811, 0.3781], ["O", "4e", 0, 0.1391, 0.25], ["O", "8f", 0.1221, 0.4488, 0.8716], ["O", "8f", 0.1268, 0.3404, 0.1022], ["O", "8f", 0.1319, 0.0599, 0.4587]], "relaxed_in": "r²SCAN", "starting_structure": "a measured one from the Crystallography Open Database"}, "ground_state": {"method": "r²SCAN", "program": "dft", "energy_above_hull_meV_per_atom": 0, "band_gap_eV": 4.82, "magnetic_order": "none"}, "notes_on_the_results": {"notes": ["With 2% less and more volume (steps of 0.02 in ln V), and the shape and atoms relaxed, the pressure changes by +1.34 and −1.18 GPa, which is a bulk modulus of 63.1 GPa. Each 1% of volume changes a by 0.19%, b by 0.30% and c by 0.44%, and the angles too.", "The r²SCAN gap changes by +50 meV when squeezed and by −55 meV when stretched, so dE/d ln V is −2.61 eV and dE/dP is 41.3 meV per GPa.", "The least direct gap changes by +73 meV when squeezed and by −71 meV when stretched, so its dE/d ln V is −3.59 eV and its dE/dP is 56.9 meV per GPa."]}, "run_times": {"this_property": ["r²SCAN relaxation in a fixed cell, 7 runs (24 atoms, 120 k-points): from 20 s (4 steps) to 35 s (5 steps) on 16 vCPUs, summing to 3.4 min.", "r²SCAN single point with band energies, 3 runs (24 atoms): from 10 s (32 k-points, bands at 36 k-points) to 34 s (32 k-points, bands at 42 k-points) on 16 vCPUs, summing to 54 s.", "Together these used 69 vCPU-minutes."]}}